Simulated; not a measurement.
{"formula": "Na2SO3", "space_group": "P-3", "property": "relaxed structure and ground state", "method": {"name": "PBEsol", "program": "VASP 6.6.1", "in_general": "The crystal is relaxed with density functional theory in VASP, a plane-wave PAW code, using PBEsol, a GGA functional, with spin. DFT starts from a learned potential's guess (PET-MAD or PET-OMat) where that lies near the starting structure, and from the starting structure too where the guess goes far. A few collinear magnetic orders are tried wherever a moment survives, and the relaxation keeps the starting symmetry unless such an order lowers it. All this is at 0 K, for perfectly ordered crystals, without zero-point energy, spin–orbit coupling, a Hubbard U or long-range dispersion forces. VASP gives the energies, forces and stresses, and our own optimiser moves the atoms and the cell, with the stress corrected for the finite cutoff."}, "structure": {"cell": {"a": 5.47, "c": 6.109}, "sites": [["Na", "1a", 0, 0, 0], ["Na", "1b", 0, 0, 0.5], ["Na", "2d", "1/3", "2/3", 0.1616], ["S", "2d", "1/3", "2/3", 0.6639], ["O", "6g", 0.1191, 0.3811, 0.7663]], "relaxed_in": "PBEsol", "starting_structure": "a calculated one from the Materials Project", "before_relaxation": {"space_group": "P-3", "cell": {"a": 5.523, "c": 6.199}, "sites": [["Na", "1a", 0, 0, 0], ["Na", "1b", 0, 0, 0.5], ["Na", "2d", "1/3", "2/3", 0.1659], ["S", "2d", "1/3", "2/3", 0.6649], ["O", "6g", 0.1208, 0.3823, 0.7652]]}}, "values": {"volume_Å3_per_atom": 13.19, "density_g_per_cm3": 2.64, "formation_energy_eV_per_atom": -1.731, "band_gap_eV": 4.84, "least_direct_gap_eV": 5.1, "magnetic_order": "none"}, "notes_on_the_results": {"notes": ["Relaxed Na₂SO₃: space group P-3, 12 atoms in the primitive cell, 13.19 Å³ per atom, 2.64 g/cm³", "Neighbours: Na1 has 6 O at 2.33 Å [NaO₆ octahedron, angles 87 to 93°]. Na2 has 6 O at 2.46 Å [NaO₆ octahedron, angles 81 to 99°]. Na3 has 6 O (3 at 2.40 and 3 at 2.80 Å) and 2 S at 3.04 and 3.07 Å [3 more O at 3.17 Å]. S has 3 O at 1.54 Å and 2 Na at 3.04 and 3.07 Å. O has 1 S at 1.54 Å and 4 Na (3 at 2.33 to 2.46 and 1 at 2.80 Å). The shortest Na–Na distance is 3.05 Å.", "Formation energy: −1.731 eV per atom, from bcc Na (space group Im-3m), orthorhombic S₈ (space group Fddd) and O₂ molecules.", "Magnetism: no moments survive from a start with parallel spins.", "Band gap (PBEsol): 4.84 eV, indirect, from A to a point near k = (0.33, 0.33, 0.13). The least direct gap is 5.10 eV, at a point near k = (0.29, 0.31, 0.14). Here k is in the reciprocal axes of the conventional cell."]}, "run_times": {"this_calculation": ["VASP, PBEsol single point, 2 runs (12 atoms): 17 s (36 k-points, spin-polarised, light settings) and 24 s (150 k-points) on 16 vCPUs.", "The learned potential PET-OMat, finite-difference Hessian to precondition DFT's relaxation (12 atoms): 13 s on 4 vCPUs (AMD EPYC).", "VASP, PBEsol relaxation (12 atoms, 36 k-points, 3 steps): 20 s on 16 vCPUs (Intel Xeon).", "VASP, PBEsol single point with band energies, 4 runs (12 atoms, 72 k-points): from 16 s (bands at 15 k-points) to 53 s (bands at 144 k-points) on 16 vCPUs (Intel Xeon), summing to 1.8 min.", "Together these used 46 vCPU-minutes."]}}